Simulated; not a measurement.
{"formula": "AgZnF3", "space_group": "P4/mbm", "property": "band gap", "method": {"name": "HSE06, without phonons or spin–orbit coupling, but for the values that name the coupling", "program": "dft", "known_error": "In our tests on 80 compounds of Cu or Ag, HSE06 missed the measured gap by 0.35 eV on average, and was usually too narrow."}, "structure": {"cell": {"a": 5.537, "c": 4.037}, "sites": [["Ag", "2c", 0, 0.5, 0.5], ["Zn", "2a", 0, 0, 0], ["F", "2b", 0, 0, 0.5], ["F", "4g", 0.1852, 0.6852, 0]], "relaxed_in": "r²SCAN", "starting_structure": "a calculated one from the Alexandria database"}, "values": {"band_gap_eV": 3.37, "gap_type": "direct", "valence_top_at": "Γ", "conduction_bottom_at": "Γ", "least_direct_gap_eV": 3.37, "band_gap_with_spin_orbit_eV": 3.3}, "ground_state": {"method": "r²SCAN", "program": "dft", "energy_above_hull_meV_per_atom": 0, "band_gap_eV": 1.84, "magnetic_order": "none"}, "notes_on_the_results": {"notes": ["The gap with spin–orbit coupling is HSE06's, less the 0.07 eV that the coupling takes from the gap in r²SCAN on this structure."]}, "run_times": {"this_property": ["HSE06 single point with band energies (10 atoms, 64 k-points, bands at 1 k-point): 8 s on 16 vCPUs (AMD EPYC).", "r²SCAN+SOC single point with band energies (10 atoms, 72 k-points, with a search for the band edges over many further k-points): 5 s on 16 vCPUs (AMD EPYC).", "Together these used 3.5 vCPU-minutes.", "Of these, the runs added for a study of the band edges with spin–orbit coupling (methods run: r²SCAN+SOC) used 80 vCPU-seconds.", "A calculation may also rest on runs that weren't added for it."]}}